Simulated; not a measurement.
{"formula": "Ba2PdCuAl6", "space_group": "R-3m", "property": "Bader charges", "method": {"name": "r²SCAN, with Bader's analysis of the density", "program": "our DFT code", "known_error": "In our tests on over 100 crystals, our DFT code's and VASP's mean charges of an element differed by 0.01 e in the median, and by about 0.3 e at most, in perchlorates, where our DFT code's match a calculation with all the electrons."}, "notes": ["A Bader charge is not an oxidation state: in a salt it's usually smaller, and in an alloy it also counts how the atoms share the space.", "Our own script averages the atoms' charges, and gives any maximum of the density on a bond between two like atoms of a non-metal or metalloid to those atoms.", "Electrons between the atoms, as in an electride, count as an atom's unless the density has a maximum there."], "structure": {"cell": {"a": 6.631, "c": 17.929}, "sites": [["Ba", "6c", 0, 0, 0.2023], ["Pd", "3a", 0, 0, 0], ["Cu", "3b", 0, 0, 0.5], ["Al", "18h", 0.1314, 0.8686, 0.6179]], "relaxed_in": "r²SCAN", "starting_structure": "a calculated one from the Alexandria database"}, "values": {"mean_charges_e": {"Ba": 1.16, "Pd": -3.56, "Cu": -1.34, "Al": 0.43}, "mean_basin_volumes_Å3": {"Ba": 28.4, "Pd": 37.4, "Cu": 25.1, "Al": 18.1}}, "ground_state": {"method": "r²SCAN", "program": "our DFT code", "energy_above_hull_meV_per_atom": 63, "magnetic_order": "none"}, "run_times": {"this_property": ["Our DFT code, r²SCAN single point with Bader charges (10 atoms, 432 k-points): 28 s on 4 vCPUs (AMD EPYC)."]}}